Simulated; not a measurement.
{"material": "amorphous In₅₇Al₃₅Zn₈ oxide", "family": "amorphous oxide semiconductors", "design": {"base": "In", "second": "Zn", "second_percent": 8, "third": "Al", "third_percent": 35, "fourth": null, "fourth_percent": 0}, "nominal_atomic_percent": {"Al": 14.23, "In": 23.17, "O": 59.35, "Zn": 3.25}, "method": "One cell of this glass, which learned potentials quenched from the melt and DFT then relaxed. One cell's values scatter about the glass's. Springs kept the hot anions from pairing. So fast a quench leaves more disorder than a real glass has, and the composition may really crystallise or unmix. VASP then calculated the cells in r²SCAN+rVV10 at one k-point, without spin. A cell counts as relaxed if no force is over 0.15 eV/Å. A learned potential proposes how the ions follow a strain or a field, and directions in which it slides are pinned. That can leave one cell's modulus a fifth too high. The moduli are Voigt's averages, an upper bound. Neighbours are counted within 1.32 times the cation's usual distance to its three nearest anions, and their means are over the cations. The mean bond length averages each kind of bond's median. The formation energy is from the elements' crystals and molecules, whose runs had their own cutoff and k-meshes, with no correction. The electrons' responses are plain r²SCAN's. The spectrum is of independent electrons on a finer mesh, with the empty bands raised by HSE06's shift. Tauc's line is fitted where α is 30,000 to 200,000 per cm, and no gap is given where it ends well below the cells' lowest transitions. The index is at 633 nm, from ε∞ in a finite field, with that spectrum's dispersion.", "check_against_measurements": {"summary": "Against measurements on dense films and bulk glasses of oxides and oxynitrides, this method's mean error, and its root-mean-square error in a change, were: density 1% low and 5% (45 cases); Young's modulus 18% low and 21% (29 cases); index 1% high and 3% (34 cases); dielectric constant κ 3% low and 37% (76 cases); Tauc gap 13% low and 23% (31 cases, and 1 with no value). Over amorphous materials of all sorts, they were 1% high and 2% for 50 bond lengths, and 1% high and 13% for 53 coordination numbers. No formation energy or thermal conductivity was compared.", "properties": {"density": {"bar": "met", "least_change_taken_as_resolved": "12%"}, "Young's modulus": {"bar": "missed, with an error in a change of 21% (23% among films), against a bar of 11% and 64% for predicting no change", "least_change_taken_as_resolved": "26%"}, "refractive index": {"bar": "missed, with an error in a change of 4.1% among films, against a bar of 3.5% and 19% for predicting no change", "least_change_taken_as_resolved": "7%"}, "dielectric constant κ": {"bar": "missed, with an error in a change of 37% (45% among films), against a bar of 15% and 90% for predicting no change", "least_change_taken_as_resolved": "57%"}, "mean bond length": {"bar": "missed, with an error in a change of 2.7% among films, against a bar of 2% and 22% for predicting no change", "least_change_taken_as_resolved": "4%"}, "mean coordination number": {"bar": "missed, with an error in a change of 13% (15% among films), against a bar of 10% and 69% for predicting no change", "least_change_taken_as_resolved": "17%"}}}, "atoms_in_the_cell": {"Al": 15, "In": 23, "O": 60, "Zn": 3}, "density_g_per_cm3": 5.783, "youngs_modulus_gpa": 129.523, "mean_coordination": 5.317, "mean_bond_length_angstrom": 2.051, "formation_energy_ev_per_atom": -2.325, "static_dielectric_constant": 13.731, "refractive_index": 1.963, "bulk_modulus_gpa": 114.039, "shear_modulus_gpa": 49.41, "electronic_dielectric_constant": 3.711, "hse06_gap_between_levels_at_gamma_ev": 2.788, "failures": [], "structure_from_the_learned_potential": {"cubic_cell_side_angstrom": 10.659, "positions_angstrom": {"Al": [[8.932, 10.104, 4.183], [8.194, 7.069, 3.18], [2.392, 5.357, 4.696], [9.178, 1.183, 6.485], [0.303, 4.137, 6.828], [1.006, 10.34, 5.229], [2.218, 3.732, 1.982], [8.914, 9.181, 0.992], [8.937, 1.417, 10.007], [5.197, 5.191, 6.5], [1.209, 6.403, 8.775], [7.939, 2.157, 2.856], [9.366, 6.55, 0.373], [4.031, 1.346, 8.967], [1.884, 8.921, 8.001]], "In": [[6.295, 9.923, 9.586], [6.194, 0.736, 6.115], [5.291, 4.763, 3.129], [3.472, 2.461, 6.14], [6.847, 8.536, 5.956], [10.308, 7.13, 5.852], [6.031, 7.146, 0.764], [0.865, 1.097, 8.363], [3.584, 8.111, 5.079], [9.767, 9.214, 8.582], [6.1, 9.795, 2.775], [3.993, 4.382, 9.978], [3.356, 0.749, 3.413], [4.397, 7.473, 8.187], [0.097, 1.01, 1.453], [2.856, 9.621, 0.429], [10.318, 4.651, 3.161], [2.996, 6.771, 1.864], [0.186, 4.023, 10.113], [7.699, 6.474, 8.49], [7.747, 3.958, 0.634], [8.052, 4.287, 5.619], [6.893, 2.925, 8.473]], "O": [[0.947, 10.115, 6.955], [8.777, 3.236, 9.498], [4.536, 5.592, 1.031], [3.763, 3.232, 2.611], [6.784, 6.266, 2.541], [8.979, 8.097, 10.08], [7.754, 2.301, 6.533], [4.79, 1.522, 4.865], [9.58, 5.225, 6.758], [8.804, 2.055, 1.295], [4.808, 0.497, 1.963], [6.588, 3.189, 2.28], [9.379, 0.564, 8.197], [10.15, 0.751, 4.905], [3.613, 4.487, 5.745], [9.764, 10.017, 2.476], [6.114, 4.601, 5.024], [6.092, 9.781, 7.482], [4.365, 5.34, 8.185], [2.276, 9.552, 4.167], [7.725, 5.943, 10.498], [1.734, 5.216, 2.931], [4.397, 8.383, 1.415], [10.52, 2.444, 6.904], [0.493, 7.716, 7.781], [7.086, 9.189, 0.988], [0.961, 4.214, 5.161], [8.924, 3.209, 3.953], [7.584, 0.576, 3.467], [2.563, 7.444, 9.214], [3.322, 8.807, 7.032], [9.223, 7.547, 1.831], [8.509, 7.833, 7.142], [5.174, 1.959, 7.693], [2.08, 4.413, 0.364], [5.276, 9.328, 4.635], [6.075, 7.747, 9.364], [6.005, 3.681, 10.219], [2.037, 1.312, 4.997], [8.139, 10.412, 5.859], [1.549, 8.112, 1.393], [9.532, 10.495, 10.644], [2.688, 1.813, 7.93], [0.217, 1.965, 10.163], [9.176, 6.071, 4.248], [10.614, 6.086, 9.916], [1.423, 9.912, 9.418], [6.848, 4.867, 7.44], [9.616, 4.884, 1.233], [7.796, 8.577, 3.973], [3.819, 6.331, 3.816], [1.252, 4.718, 8.183], [10.416, 8.94, 4.734], [7.18, 1.111, 9.719], [4.243, 10.369, 9.622], [0.794, 2.792, 2.521], [5.35, 6.99, 6.305], [2.007, 0.335, 1.77], [1.728, 6.824, 5.398], [3.797, 2.332, 10.371]], "Zn": [[0.74, 8.856, 2.93], [5.053, 2.258, 1.204], [0.483, 2.384, 4.507]]}}, "structure_relaxed_by_dft": {"cubic_cell_side_angstrom": 10.646, "positions_angstrom": {"Al": [[8.922, 10.083, 4.18], [8.188, 7.056, 3.174], [2.4, 5.351, 4.686], [9.167, 1.175, 6.477], [0.308, 4.131, 6.824], [1.005, 10.326, 5.23], [2.213, 3.724, 1.979], [8.908, 9.177, 0.986], [8.92, 1.423, 10.006], [5.188, 5.19, 6.487], [1.218, 6.395, 8.766], [7.922, 2.15, 2.859], [9.363, 6.55, 0.368], [4.024, 1.328, 8.955], [1.874, 8.919, 8.007]], "In": [[6.307, 9.902, 9.583], [6.179, 0.727, 6.087], [5.276, 4.75, 3.125], [3.462, 2.456, 6.14], [6.834, 8.519, 5.943], [10.31, 7.121, 5.845], [6.022, 7.126, 0.756], [0.855, 1.092, 8.375], [3.574, 8.112, 5.068], [9.708, 9.193, 8.517], [6.082, 9.776, 2.766], [3.985, 4.373, 9.952], [3.353, 0.778, 3.401], [4.398, 7.489, 8.178], [0.1, 1.012, 1.455], [2.861, 9.613, 0.437], [10.311, 4.648, 3.161], [2.986, 6.761, 1.855], [0.186, 4.017, 10.107], [7.698, 6.443, 8.478], [7.734, 3.964, 0.644], [8.048, 4.278, 5.607], [6.882, 2.917, 8.459]], "O": [[0.91, 10.095, 6.959], [8.767, 3.243, 9.489], [4.524, 5.578, 1.029], [3.749, 3.207, 2.617], [6.788, 6.239, 2.529], [8.969, 8.099, 10.061], [7.742, 2.293, 6.513], [4.784, 1.542, 4.847], [9.57, 5.219, 6.769], [8.786, 2.051, 1.295], [4.801, 0.493, 1.945], [6.573, 3.184, 2.286], [9.357, 0.572, 8.196], [10.134, 0.742, 4.895], [3.616, 4.481, 5.726], [9.74, 10.009, 2.472], [6.114, 4.608, 5.013], [6.098, 9.764, 7.479], [4.348, 5.346, 8.162], [2.271, 9.549, 4.162], [7.725, 5.941, 10.49], [1.737, 5.212, 2.924], [4.399, 8.373, 1.425], [10.507, 2.44, 6.885], [0.499, 7.705, 7.777], [7.081, 9.17, 0.988], [0.964, 4.217, 5.155], [8.92, 3.202, 3.947], [7.566, 0.571, 3.481], [2.566, 7.441, 9.214], [3.304, 8.812, 7.021], [9.221, 7.544, 1.829], [8.497, 7.812, 7.126], [5.162, 1.949, 7.681], [2.077, 4.407, 0.362], [5.265, 9.349, 4.645], [6.081, 7.726, 9.347], [6.002, 3.696, 10.198], [2.032, 1.305, 5.007], [8.139, 10.381, 5.862], [1.538, 8.098, 1.381], [9.52, 10.491, 10.629], [2.675, 1.797, 7.923], [0.215, 1.967, 10.165], [9.163, 6.062, 4.254], [10.601, 6.081, 9.895], [1.453, 9.918, 9.423], [6.835, 4.858, 7.424], [9.609, 4.888, 1.236], [7.778, 8.563, 3.959], [3.817, 6.326, 3.808], [1.27, 4.71, 8.17], [10.401, 8.923, 4.726], [7.164, 1.115, 9.719], [4.252, 10.34, 9.61], [0.79, 2.788, 2.522], [5.335, 6.991, 6.288], [2.0, 0.325, 1.783], [1.731, 6.816, 5.39], [3.789, 2.323, 10.354]], "Zn": [[0.741, 8.853, 2.918], [5.064, 2.249, 1.188], [0.48, 2.38, 4.517]]}}, "run_times": ["melt and quench on the learned potential PET-MAD-S 1.6 (with VASP's single points, to correct its pressure), 6 runs (98 to 103 atoms): 2,765 to 3,680 s each on 16 vCPUs (AMD EPYC, Intel Xeon).", "r²SCAN+rVV10 relaxation in VASP, 6 runs (98 to 103 atoms): 780 to 6,049 s each on 16 vCPUs (AMD EPYC, Intel Xeon).", "r²SCAN response to a field in VASP, 4 runs (101 to 103 atoms): 1,112 to 3,209 s each on 16 vCPUs (AMD EPYC, Intel Xeon).", "r²SCAN+rVV10 force constants in VASP, 4 runs (101 to 103 atoms): 1,225 to 1,647 s each on 16 vCPUs (AMD EPYC, Intel Xeon).", "r²SCAN+rVV10 elastic constants in VASP, 6 runs (98 to 103 atoms): 2,167 to 3,876 s each on 16 vCPUs (AMD EPYC, Intel Xeon).", "HSE06 levels in VASP, 4 runs (101 to 103 atoms): 163 to 329 s each on 16 vCPUs (AMD EPYC, Intel Xeon).", "r²SCAN optical spectrum in VASP, 4 runs (101 to 103 atoms): 808 to 1,543 s each on 16 vCPUs (AMD EPYC, Intel Xeon)."]}